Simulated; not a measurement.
{"formula": "Rb4Fe3F12", "space_group": "C2/m", "property": "orbital make-up of the electronic states", "method": {"name": "r²SCAN+U (U = 2.5 eV on Fe), with Löwdin's projections of the states", "program": "our DFT code", "known_error": "In our tests on eleven compounds of Cr to Ni, VASP's U, which acts on other orbitals than our DFT code's, gave the d states 1 to 9 points more of the valence edge, in one made the lowest empty state another band's, and moved the d states' centre up by up to 0.4 eV and the anion's p down by up to 0.6 in the five where those were compared, while another choice of orbitals often changes a share by 10 to 60% of itself."}, "notes": ["Our DFT code projects the states on free atoms' orbitals, made orthogonal by Löwdin's method, and our own script averages over energy, so counts and shares are approximate.", "A shell's centre is the mean energy of the middle 80% of its filled states, over all its element's atoms, and its marks are the means around their 10% and 90% points. Its count includes its share of the bonds, so a formally empty shell has one too.", "What a shell has below the lowest energy that is counted, as in the 2s bands of N, O and F, is left out, so its count can be short.", "Energies are from the valence-band top, and states are counted down to −12 eV, or −17 for Rb 4p. A shell may have gaps between its marks, so its centre is a mean and needn't be a level. Weight in a distant band can pull a mark far out, and the centre too.", "The U lowers the filled states of the shell that it acts on and raises the empty ones, so these figures depend on its size.", "The shares of the highest filled and the lowest empty state are means over any states that are degenerate with them. Those within 0.3 eV can differ, since a flatter band nearby can outweigh that state.", "The rest of the states lies in shells that aren't named, such as most elements' outer s, or in no orbital, as between the atoms. Most metals' empty p shells aren't projected on, so their neighbours' counts and shares take in part of that weight.", "These states are calculated without spin–orbit coupling, which would split Rb 4p.", "The remaining notes are on the crystal's structure and ground state.", "In our tests on five chlorides and bromides, the gap in r²SCAN with a U was up to 1.5 eV too narrow. We have tested no fluoride, whose gap may be several eV too narrow.", "r²SCAN+U can choose the wrong magnetic order, or give one to a crystal that really has none.", "With a U, an order of the d orbitals can distort a crystal far more than it really does."], "caution": "The crystal's structure or ground state is in some doubt; see the notes after the results.", "structure": {"cell": {"a": 10.174, "b": 5.872, "c": 10.133, "beta": 109.06}, "sites": [["Rb", "4i", 0.1381, 0, 0.4113], ["Rb", "4i", 0.2866, 0, 0.8668], ["Fe", "2a", 0, 0, 0], ["Fe", "4i", 0.4178, 0, 0.2503], ["F", "4i", 0.2165, 0, 0.122], ["F", "4i", 0.3912, 0, 0.6485], ["F", "8j", 0.0441, 0.2593, 0.8809], ["F", "8j", 0.1263, 0.2629, 0.6472]], "relaxed_in": "r²SCAN+U (U = 2.5 eV on Fe)", "starting_structure": "a guess, made by putting other elements into another crystal's structure, and relaxing or resizing it with learned potentials"}, "values": {"filled_shells": {"Rb 4p": {"electrons_per_atom": 6.0, "centre_eV": -9.41, "lower_mark_eV": -9.6, "upper_mark_eV": -8.7}, "Fe 3d": {"electrons_per_atom": 5.7, "centre_eV": -5.77, "lower_mark_eV": -8.2, "upper_mark_eV": -1.8}, "F 2p": {"electrons_per_atom": 5.7, "centre_eV": -4.22, "lower_mark_eV": -6.3, "upper_mark_eV": -3.0}}, "shares_within_0.3_eV_of_the_valence_band_top_percent": {"Fe 3d": 92, "F 2p": 7}, "shares_within_0.3_eV_of_the_conduction_band_bottom_percent": {"Fe 3d": 91, "F 2p": 8, "the rest": 1}, "shares_of_the_highest_filled_state_percent": {"Fe 3d": 92, "F 2p": 8}, "shares_of_the_lowest_empty_state_percent": {"Fe 3d": 92, "F 2p": 7, "the rest": 1}, "other_spins_edge_below_the_valence_band_top_eV": 2.06, "other_spins_edge_above_the_conduction_band_bottom_eV": 1.79, "top_and_bottom_have_opposite_spins": true}, "ground_state": {"method": "r²SCAN+U", "program": "our DFT code", "energy_above_hull_meV_per_atom": 2, "magnetic_order": "ferrimagnetic", "kind_of_order_is_decided_in_this_method": false}, "notes_on_the_results": {"notes": ["The highest energy at which Rb 4p holds most of the states is −9.14 eV, and the next band begins 0.75 eV above that.", "The remaining notes are on the crystal's structure and ground state.", "The crystal's relaxation began in space group R-3m with 19 atoms in the primitive cell, and didn't keep that symmetry.", "The magnetic order is undecided, since the lowest states are too close to rank with confidence.", "The electrons with a U may settle in several states, and this is the lowest that a search found in this cell."]}, "run_times": {"this_property": ["Our DFT code, r²SCAN+U single point with density of states (19 atoms, 75 k-points, 864-point k-mesh for the density of states, spin-polarised): 2.4 min on 16 vCPUs (Intel Xeon)."]}}